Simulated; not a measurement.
{"series": "The step along [010] between Al-ended (100) terraces, on the (301) faces of B2 crystals", "what_changes": "the crystal", "about": "These values are gathered from the members' own records, and the series may have further members that aren't given here. A pair of members is compared in the methods that have both. The methods disagree on it if two put it in opposite orders, each by more than any stated margin, and it's otherwise too close to tell if one is within that margin. Signs are counted likewise. A percentage is null where the mean size is within the margin. Agreement between methods doesn't show that they're right.", "quantities": [{"quantity": "the step's energy, in meV/Å, with its lowest ending and the chemical potentials midway", "methods_and_checks": ["Single points in VASP on PBEsol's structures, each stretched to the method's own bulk lattice, at 0 K and with no reconstruction. The slabs are about 18 Å thick, with 0.3 eV of smearing. The method missed our check against 13 measured step energies: r²SCAN+rVV10 was within 20% on Cu, Ag, Pt and Pb, but far off on TiN(111) and Nb(110). Its dipoles were 28% and 76% under two measured ones."], "members": [{"member": "NiAl", "note": "Of the first ending: A numerical check moves PBEsol's 43 meV by 6 meV, so the values may be off by about as much. The energy is negative in RPBE, by which the unreconstructed terrace may be unstable against forming steps.", "r²SCAN+rVV10": 24.8, "PBEsol": 15.0, "RPBE": -23.0, "LDA": 20.6}, {"member": "RuAl", "r²SCAN+rVV10": 351.5, "PBEsol": 323.3, "RPBE": 293.7, "LDA": 319.5}], "agreement": {"margin": 3.0, "all methods": {"on_each_member's_sign": {"agree": 1, "disagree": 1}, "on_each_pair's_order": {"agree": 1, "disagree": 0}}, "PBEsol against r²SCAN+rVV10": {"on_each_member's_sign": {"agree": 2, "disagree": 0}, "on_each_pair's_order": {"agree": 1, "disagree": 0}, "mean_difference": -19.0, "mean_absolute_difference_as_percent_of_the_mean_size": 10.1, "mean_absolute_difference_in_changes_between_members_as_percent_of_their_mean_size": 5.6}, "RPBE against r²SCAN+rVV10": {"on_each_member's_sign": {"agree": 1, "disagree": 1}, "on_each_pair's_order": {"agree": 1, "disagree": 0}, "mean_difference": -52.8, "mean_absolute_difference_as_percent_of_the_mean_size": 28.1, "mean_absolute_difference_in_changes_between_members_as_percent_of_their_mean_size": 3.1}, "LDA against r²SCAN+rVV10": {"on_each_member's_sign": {"agree": 2, "disagree": 0}, "on_each_pair's_order": {"agree": 1, "disagree": 0}, "mean_difference": -18.1, "mean_absolute_difference_as_percent_of_the_mean_size": 9.6, "mean_absolute_difference_in_changes_between_members_as_percent_of_their_mean_size": 8.5}}}, {"quantity": "the step's dipole, in debye for each period, with its lowest ending and the chemical potentials midway", "methods_and_checks": ["Single points in VASP on PBEsol's structures, each stretched to the method's own bulk lattice, at 0 K and with no reconstruction. The slabs are about 18 Å thick, with 0.3 eV of smearing. The method missed our check against 13 measured step energies: r²SCAN+rVV10 was within 20% on Cu, Ag, Pt and Pb, but far off on TiN(111) and Nb(110). Its dipoles were 28% and 76% under two measured ones."], "members": [{"member": "NiAl", "note": "Of the first ending: A numerical check moves PBEsol's 43 meV by 6 meV, so the values may be off by about as much. The energy is negative in RPBE, by which the unreconstructed terrace may be unstable against forming steps.", "r²SCAN+rVV10": -0.181, "PBEsol": -0.161, "RPBE": -0.161, "LDA": -0.165}, {"member": "RuAl", "r²SCAN+rVV10": -0.482, "PBEsol": -0.433, "RPBE": -0.454, "LDA": -0.429}], "agreement": {"margin": 0.02, "all methods": {"on_each_member's_sign": {"agree": 2, "disagree": 0}, "on_each_pair's_order": {"agree": 1, "disagree": 0}}, "PBEsol against r²SCAN+rVV10": {"on_each_member's_sign": {"agree": 2, "disagree": 0}, "on_each_pair's_order": {"agree": 1, "disagree": 0}, "mean_difference": 0.0345, "mean_absolute_difference_as_percent_of_the_mean_size": 10.4, "mean_absolute_difference_in_changes_between_members_as_percent_of_their_mean_size": 9.6}, "RPBE against r²SCAN+rVV10": {"on_each_member's_sign": {"agree": 2, "disagree": 0}, "on_each_pair's_order": {"agree": 1, "disagree": 0}, "mean_difference": 0.024, "mean_absolute_difference_as_percent_of_the_mean_size": 7.2, "mean_absolute_difference_in_changes_between_members_as_percent_of_their_mean_size": 2.7}, "LDA against r²SCAN+rVV10": {"on_each_member's_sign": {"agree": 2, "disagree": 0}, "on_each_pair's_order": {"agree": 1, "disagree": 0}, "mean_difference": 0.0345, "mean_absolute_difference_as_percent_of_the_mean_size": 10.4, "mean_absolute_difference_in_changes_between_members_as_percent_of_their_mean_size": 12.3}}}]}